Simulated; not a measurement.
{"formula": "BaZnZr2N4", "space_group": "Cmcm", "property": "Seebeck coefficient against doping and temperature", "of": {"carriers": "electrons"}, "method": {"name": "Boltzmann equation at a constant relaxation time, on HSE06's bands with spin–orbit coupling, as our own script fitted them to its levels and r²SCAN's", "program": "The DFT code and BoltzTraP2 26.3.1", "known_error": "In our tests on 16 doped crystals with gaps under 1 eV in r²SCAN, it missed 66 measured coefficients by 20 μV/K in the median, and nine in ten by under 70. Our checks add no k-points between the lines that a note describes, so a value can occasionally be off by several times what they show, above all where many bands cross near an edge, as in a supercell."}, "notes": ["Each mass is that of one parabolic band with as many electrons and the same conductivity or Seebeck coefficient.", "The values without an axis are for grains of all orientations side by side.", "While one sign of carrier conducts, the coefficient depends on how the relaxation time changes with energy, and not on its length. The second set of values has scattering in proportion to the density of states, which in doped crystals missed measurements by more, nearly always falling short, and sometimes had the wrong sign.", "The highest power factor is sought among the dopings of 10¹⁷ to 10²¹ per cm³ that give the coefficient the carriers' own sign, and leave the Fermi level within 0.5 eV of the gap.", "Doping only moves the Fermi level in the static crystal's bands, which is crude at 10²¹ per cm³. Phonon drag and polarons are left out, and whether the crystal can be so doped or so heated isn't calculated."], "caution": "Some of these results are doubtful; see the notes after them.", "values": {"net_doping_per_cm3": [1e+18, 1e+19, 1e+20, 1e+21], "seebeck_coefficient_microvolt_per_K": {"300 K": [-414, -223, -75, null], "600 K": [-506, -311, -135, null], "900 K": [-562, -365, -181, null]}, "seebeck_coefficient_with_scattering_by_density_of_states_microvolt_per_K": {"300 K": [-368, -180, -47, null], "600 K": [-456, -261, -93, null], "900 K": [-507, -310, -129, null]}, "seebeck_coefficient_by_axis_microvolt_per_K": {"a": {"300 K": [-415, -224, -76, null], "600 K": [-509, -313, -138, null], "900 K": [-567, -370, -186, null]}, "b": {"300 K": [-412, -221, -72, null], "600 K": [-502, -306, -129, null], "900 K": [-553, -356, -170, null]}, "c": {"300 K": [-413, -222, -74, null], "600 K": [-505, -310, -134, null], "900 K": [-558, -361, -175, null]}}, "conductivity_over_relaxation_time_1e18_per_ohm_m_s": {"300 K": [0.059, 0.59, 5.6, null], "600 K": [0.057, 0.57, 5.5, null], "900 K": [0.055, 0.55, 5.3, null]}, "conductivity_over_relaxation_time_by_axis_1e18_per_ohm_m_s": {"a": {"300 K": [0.11, 1.0, 10, null], "600 K": [0.1, 1.0, 10, null], "900 K": [0.1, 1.0, 9.8, null]}, "b": {"300 K": [0.043, 0.43, 4.0, null], "600 K": [0.041, 0.41, 3.8, null], "900 K": [0.038, 0.38, 3.6, null]}, "c": {"300 K": [0.029, 0.29, 2.7, null], "600 K": [0.028, 0.28, 2.6, null], "900 K": [0.026, 0.26, 2.5, null]}}, "undoped_seebeck_coefficient_microvolt_per_K": {"900 K": -492}, "undoped_seebeck_coefficient_with_scattering_by_density_of_states_microvolt_per_K": {"900 K": -833}, "undoped_seebeck_coefficient_by_axis_microvolt_per_K": {"a": {"900 K": -549}, "b": {"900 K": -603}, "c": {"900 K": -199}}, "undoped_conductivity_over_relaxation_time_1e18_per_ohm_m_s": {"900 K": 0.0009}, "undoped_conductivity_over_relaxation_time_by_axis_1e18_per_ohm_m_s": {"a": {"900 K": 0.0016}, "b": {"900 K": 0.00058}, "c": {"900 K": 0.00053}}, "undoped_carriers_of_each_sign_per_cm3": {"900 K": 1.3e+16}, "fermi_level_above_the_conduction_band_bottom_eV": {"300 K": [-0.06, 0.01, 0.14, null], "600 K": [-0.17, -0.05, 0.12, null], "900 K": [-0.31, -0.13, 0.09, null]}, "conductivity_mass_in_electron_masses": {"300 K": [0.48, 0.48, 0.5, null], "600 K": [0.49, 0.5, 0.51, null], "900 K": [0.51, 0.52, 0.53, null]}, "seebeck_mass_in_electron_masses": {"300 K": [0.54, 0.54, 0.56, null], "600 K": [0.55, 0.55, 0.57, null], "900 K": [0.57, 0.57, 0.58, null]}, "highest_power_factor_over_relaxation_time_1e10_W_per_m_K2_s": {"300 K": 3.5, "600 K": 10, "900 K": 18}, "doping_at_that_power_factor_per_cm3": {"300 K": 4e+19, "600 K": 1e+20, "900 K": 2e+20}, "seebeck_coefficient_at_that_power_factor_microvolt_per_K": {"300 K": -129, "600 K": -130, "900 K": -132}, "gap_of_these_bands_eV": 1.49}, "structure": {"cell": {"a": 3.38, "b": 11.412, "c": 11.536}, "sites": [["Ba", "4c", 0, 0.0986, 0.25], ["Zn", "4c", 0, 0.83, 0.25], ["Zr", "8f", 0, 0.3644, 0.0499], ["N", "4a", 0, 0, 0], ["N", "4c", 0, 0.4189, 0.25], ["N", "8f", 0, 0.2556, 0.5994]], "relaxed_in": "r²SCAN", "starting_structure": "a calculated one from the Alexandria database"}, "ground_state": {"method": "r²SCAN", "program": "dft", "energy_above_hull_meV_per_atom": 0, "magnetic_order": "none"}, "notes_on_the_results": {"notes": ["The bands are r²SCAN's, corrected by a fit to HSE06's own levels at 39 k-points. Near the edges the fit misses a point that is left out of it by about 7 meV, on average.", "The bands have a gap of 1.49 eV, against a gap of 0.90 eV in r²SCAN with spin–orbit coupling.", "Within 0.3 eV of their bottom, the conduction bands have minima at the zone-boundary point k = (0, 1, 0) (one valley). Here k is in the reciprocal axes of the conventional cell. Valleys with a barrier of under 15 meV between them count as one. Where two bands cross, the interpolation can make the crossing look like a valley.", "The sums count the calculated bands' states within 1.2 eV of the band edges, with BoltzTraP2's limit on the Fermi function's argument (fd._FD_XMAX) set to 60. For the second set, our script finds the mean squared velocity at each energy in bins of 0.005 meV, on up to eight randomly shifted k-meshes.", "BoltzTraP2 interpolated the bands from 669 k-points that symmetry leaves distinct, and misses further points near the edges by about 1 meV. The crystal's lattice planes lie up to 11.5 Å apart, so each k-point near a band edge was put on a line of 16 across the zone, at right angles to those planes. As a check, the sums were repeated with lines of half as many, and with a Fourier series that is smoother from one line to the next, each time with other random shifts. That changes the given tables of Seebeck coefficients and conductivities by 4% or less, with a coefficient's size taken as at least 86 μV/K and at most 500.", "The undoped values hang on the gap, and the coefficient above all on the assumption that electrons and holes have the same relaxation time. At 900 K they hold only for a perfect crystal, since a real one's defects can outnumber so few carriers. At 300 and 600 K so few carriers cross the gap that they aren't given.", "A null Seebeck coefficient at one doping is where the Fermi level would lie over 0.5 eV beyond the gap, which wasn't calculated.", "The remaining notes are on the crystal's structure and ground state.", "At its size, the gap in r²SCAN is typically 20 to 40% too narrow, by our tests, and can be under half the real one."]}, "run_times": {"this_property": ["r²SCAN+SOC single point with band energies, 6 runs (16 atoms, 80 k-points): from 7 s (bands at 9 k-points) to 54 s (bands at 77 k-points) on 16 vCPUs, summing to 2.4 min.", "Gaussian-process model of a hybrid's correction to the bands, 3 runs: 1 to 2 s each on 4 vCPUs (Intel Xeon), summing to 4 s.", "HSE06+SOC single point with band energies, 2 runs (16 atoms, 20 k-points, light settings): 64 s (bands at 18 k-points) and 2.6 min (bands at 12 k-points) on 16 vCPUs.", "r²SCAN+SOC single point with band energies, 5 runs (16 atoms, 80 k-points): from 79 s to 2.0 min (both of those: bands at 100 k-points) on 16 vCPUs (Intel Xeon), summing to 7.7 min.", "BoltzTraP2, band interpolation and Boltzmann transport, 3 runs (16 atoms, 10 bands): from 16 s (359 irreducible k-points) to 22 s (669 irreducible k-points) on 4 vCPUs (AMD EPYC), summing to 57 s.", "BoltzTraP2, band interpolation and search for valleys (16 atoms, 10 bands, 176 irreducible k-points): 5 s on 4 vCPUs (AMD EPYC).", "Together these used 3.7 vCPU-hours."]}}